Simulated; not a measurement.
{"property": "hyperfine couplings of a paramagnetic defect, as ESR and ENDOR would see them", "host": "anatase TiO₂", "formula": "TiO2", "defect": "Y on a site of Ti", "symbol": "Y_Ti", "charge": 0, "spin_S": "1/2", "method": "Every coupling is calculated by DFT, and not measured, in the plane-wave PAW program VASP 6.6.1 (a patched build), with the tensors as in Szász, Hornos, Marsman and Gali (Phys. Rev. B 88, 075202). Each is under its method's name: the screened hybrid HSE06; DD-PBE0, an unscreened hybrid with a share of 1/ε∞ = 0.166 of exact exchange (with ε∞ from r²SCAN in our DFT code); the meta-GGA r²SCAN; or the GGA PBEsol. With less exact exchange a trapped carrier tends to spread further. The cell has 162 sites, on r²SCAN's lattice from our DFT code, with the Γ point alone, a cutoff of 400 eV and the PAW files O, Ti_sv and Y_sv. The starting structure and the spin came from an earlier search over sites, shapes and spins, in r²SCAN and HSE06 in our DFT code. HSE06 relaxed it at that spin, aiming at forces under 0.05 eV/Å. Each method was then made self-consistent at that one structure and spin, from HSE06's orbitals. The contact term includes VASP's perturbative term for the core's polarisation at O and Ti, which VASP finds with a GGA's potential in every method. It leaves out the frozen core's polarisation at Y. The calculation is scalar-relativistic, with no spin–orbit coupling, and so has no g shift and no orbital term. It has no vibrations either. Nuclear spins, moments and abundances are from EasySpin's table, after Stone (IAEA INDC(NDS)-0658 and 0650).", "lab_check": "For nuclei other than transition-metal guests' own, the method passed its check against 73 measured couplings of 45 centres: HSE06's median error in a coupling's size was 7%, with 65 within 30%. DD-PBE0's was 7%, r²SCAN's 10% and PBEsol's 19%. HSE06's median error in 16 measured quadrupole couplings' sizes was 8%, and 58 of 71 centres had the point group of their source's model. Signs weren't checked, and many of the measured values were read from abstracts or from others' tables. Another 8 measured centres have no finished calculation.", "known_error": "In tests in HSE06 on a few centres, the largest coupling of the atom with the most spin changed by up to 7% in a cell twice as large (5 centres, in SiC, AlN, Si₃N₄ and HfO₂), by up to 3% with a higher cutoff and finer grids (9 centres), and by under 1% when relaxed further (10). In the first two of those tests, weaker couplings changed by up to 11% and 6%. All of those were at the Γ point. For five more centres in smaller cells of InGaZnO₄, In₂O₃ and ZnO, three of them at a mean-value point, the higher cutoff and finer grids changed none by over 4%. In narrower gaps the spin reaches further, and the errors are larger: for Se⁺ in Si, in PBEsol, 512 sites on a mesh changed the nearest Si's coupling by about 20%, and a weaker one by over a factor of two. Each PAW file was tested on a few small radicals or free ions, against all-electron X2C in PySCF in the same functional, with the coupling's operator by our own code. Each isotope below has VASP's error in a for the worst test with s-like spin, and for the worst with pure p or d spin, whose a comes from polarisation alone, where there was such a test. Those errors are percentages of the all-electron HSE06 value, and a positive one lies on the side away from zero. With p or d spin, much of r²SCAN's and PBEsol's difference from HSE06 in a is this error in the core's treatment, so b and the atoms' spins compare the functionals more fairly. The field gradients weren't tested in that way. Quadrupole couplings of B, Zn, Ga, Ge and In may be somewhat off. Searching 61 defects again, with three times the random moves, found a lower state at 7 of their 183 stable charges (4%).", "definitions": "Couplings are for H = S·A·I, with the state's whole spin S, and include the sign of the isotope's magnetic moment. The isotropic part a is the contact term. The axial part b is half of the dipolar principal value of largest size, so an axial tensor has a + 2b along its axis and a − b across it. At g = 2, 28.0 MHz splits a line by 1 mT. Vzz is the electric field gradient's principal value of largest size, and η is |Vxx − Vyy|/|Vzz|. In the methods other than HSE06, b and Vzz are from the principal values whose axes lie nearest to HSE06's. An atom's spin is the net spin, in electrons, of all the space that is nearer to it than to any other atom, so a vacancy's is shared among its neighbours. The parts by angular momentum are those within its PAW sphere, which misses much of a diffuse orbital and can take in some of a neighbour's. Places are in Å from the defect's middle. They and the axes are in the Cartesian frame of the primitive cell below. A small v is a vacancy.", "notes": ["The search met a lower state, at this charge or another, in which the host had rearranged further or another defect had formed. That state wasn't taken as a start."], "structure_in_HSE06": {"in_words": "One Y lies on a 6-fold site of Ti, with 6 O at 2.12 to 2.33 Å.", "atoms_as_element_x_y_z_spin": ["Y 0.00 0.00 0.00 0.00", "O 2.04 -0.01 0.59 0.00", "O -2.04 -0.01 0.59 0.00", "O 0.01 -2.07 -0.56 0.00", "O 0.01 2.07 -0.55 0.00", "O 0.00 0.00 2.23 0.00", "O 0.00 0.00 -2.33 0.90"]}, "spin_on_all_atoms_by_element": {"HSE06": {"O": 1.05, "Ti": -0.05, "Y": 0.0}, "DD-PBE0": {"O": 1.05, "Ti": -0.05, "Y": 0.0}, "r²SCAN": {"O": 1.05, "Ti": -0.05, "Y": 0.0}, "PBEsol": {"O": 1.05, "Ti": -0.05, "Y": 0.0}}, "isotopes": {"⁸⁹Y": {"I": "1/2", "γ/2π_MHz/T": -2.095, "natural_abundance_percent": 100.0, "tests_on_radicals": {"with pure d spin": "none", "with s-like spin": {"all_electron_a_in_HSE06_MHz": -782, "VASP's_error_percent": {"HSE06": 3, "r²SCAN": 4, "PBEsol": 3}}, "VASP's_error_in_b_in_HSE06_percent": 8}}, "¹⁷O": {"I": "5/2", "γ/2π_MHz/T": -5.774, "Q_barn": -0.0256, "natural_abundance_percent": 0.038, "tests_on_radicals": {"with s-like spin": {"all_electron_a_in_HSE06_MHz": -275, "VASP's_error_percent": {"HSE06": 3, "r²SCAN": 15, "PBEsol": 6}}, "with pure p spin": {"all_electron_a_in_HSE06_MHz": -58.8, "VASP's_error_percent": {"HSE06": 5, "r²SCAN": 69, "PBEsol": 19}}, "VASP's_error_in_b_in_HSE06_percent": 2}}, "⁴⁷Ti": {"I": "5/2", "γ/2π_MHz/T": -2.404, "Q_barn": 0.302, "natural_abundance_percent": 7.44, "tests_on_radicals": {"with pure d spin": {"all_electron_a_in_HSE06_MHz": 54.8, "VASP's_error_percent": {"HSE06": 21, "r²SCAN": -7}}, "with s-like spin": {"all_electron_a_in_HSE06_MHz": -40.1, "VASP's_error_percent": {"HSE06": -18, "r²SCAN": 28, "PBEsol": -20}}, "VASP's_error_in_b_in_HSE06_percent": 6}}}, "about_the_shells": "No symmetry was imposed on the runs. The approximate point group has those of the crystal's operations that keep the nearby atoms within 0.07 Å (0.2 Å in a flexible network, if its bonds match), and the main spins and their couplings within 15%, in HSE06 or on a mesh if one was run. Spins and tensors are averaged over it, since the supercell and its k-point often have less symmetry than the defect. Where they split like nuclei by more than that, the group found is too low. A shell is the nuclei of one element that lie about as far from the defect's middle and whose principal values match within about 5% of the largest, by symmetry or by chance. Its values are their mean, and its place, neighbours and axis are those of one of them. Only the defect's own atoms, those with the most spin and the most strongly coupled are given, and none that lies nearly as close to the defect's image in the next cell. The values are for one frozen structure, whose spin can be gathered on fewer atoms than ESR finds. A real centre that hops or tunnels between like distortions shows their average, and one on another of the host's sites may differ.", "approximate_point_group": "C2v", "shells": [{"nucleus": "⁸⁹Y", "count": 1, "role": "the defect's own", "place_Å": "0.00 0.00 0.00", "from_the_nearest_atom_with_the_most_spin_Å": 2.33, "neighbours": "6 O at 2.12 to 2.33 Å", "spin_on_each_atom": {"HSE06": -0.001, "DD-PBE0": -0.001, "r²SCAN": -0.002, "PBEsol": -0.001}, "spin_in_its_sphere_in_HSE06": {"s": -0.001, "p": -0.002, "d": -0.003}, "isotropic_a_MHz": {"HSE06": 4.67, "DD-PBE0": 4.38, "r²SCAN": 4.99, "PBEsol": 4.01}, "axial_b_MHz": {"HSE06": -0.53, "DD-PBE0": -0.5, "r²SCAN": -0.53, "PBEsol": -0.45}, "principal_values_in_HSE06_MHz": [5.51, 4.88, 3.62], "axis_of_b_in_HSE06": "1.00 0.00 0.00"}, {"nucleus": "¹⁷O", "count": 1, "role": "the one with the most spin in HSE06", "place_Å": "0.00 0.00 -2.33", "neighbours": "2 Ti at 2.14 Å and 1 Y at 2.33 Å", "spin_on_each_atom": {"HSE06": 0.897, "DD-PBE0": 0.864, "r²SCAN": 0.844, "PBEsol": 0.719}, "spin_in_its_sphere_in_HSE06": {"s": 0.013, "p": 0.71}, "isotropic_a_MHz": {"HSE06": -48.4, "DD-PBE0": -41.2, "r²SCAN": -98.1, "PBEsol": -26.5}, "core's_part_of_a_in_HSE06_MHz": 112, "axial_b_MHz": {"HSE06": -131, "DD-PBE0": -127, "r²SCAN": -124, "PBEsol": -104}, "principal_values_in_HSE06_MHz": [-310, 83.5, 80.7], "axis_of_b_in_HSE06": "1.00 0.00 0.00", "quadrupole_coupling_eQVzz/h_MHz": {"HSE06": -14.7, "DD-PBE0": -14.1, "r²SCAN": -13.7, "PBEsol": -11.0}, "η_in_HSE06": 0.31}, {"nucleus": "¹⁷O", "count": 4, "place_Å": "-1.87 1.85 -2.77", "from_the_nearest_atom_with_the_most_spin_Å": 2.67, "neighbours": "3 Ti at 1.91 to 2.00 Å", "spin_on_each_atom": {"HSE06": 0.035, "DD-PBE0": 0.042, "r²SCAN": 0.046, "PBEsol": 0.064}, "spin_in_its_sphere_in_HSE06": {"s": 0.001, "p": 0.032}, "isotropic_a_MHz": {"HSE06": -9.59, "DD-PBE0": -9.05, "r²SCAN": -11.8, "PBEsol": -7.69}, "core's_part_of_a_in_HSE06_MHz": 5.2, "axial_b_MHz": {"HSE06": -6.35, "DD-PBE0": -7.29, "r²SCAN": -7.98, "PBEsol": -10.2}, "principal_values_in_HSE06_MHz": [-22.3, -3.29, -3.19], "axis_of_b_in_HSE06": "-0.45 0.87 -0.22", "quadrupole_coupling_eQVzz/h_MHz": {"HSE06": 1.18, "DD-PBE0": 1.13, "r²SCAN": 1.06, "PBEsol": 1.14}, "η_in_HSE06": 1.0}, {"nucleus": "⁴⁷Ti", "count": 2, "place_Å": "0.00 -2.14 -2.47", "from_the_nearest_atom_with_the_most_spin_Å": 2.14, "neighbours": "6 O at 1.82 to 2.14 Å", "spin_on_each_atom": {"HSE06": -0.019, "DD-PBE0": -0.019, "r²SCAN": -0.021, "PBEsol": -0.019}, "spin_in_its_sphere_in_HSE06": {"s": -0.001, "p": -0.003, "d": -0.018}, "isotropic_a_MHz": {"HSE06": 2.76, "DD-PBE0": 2.55, "r²SCAN": 3.95, "PBEsol": 2.35}, "core's_part_of_a_in_HSE06_MHz": -0.94, "axial_b_MHz": {"HSE06": -0.14, "DD-PBE0": -0.13, "r²SCAN": -0.17, "PBEsol": -0.08}, "principal_values_in_HSE06_MHz": [3.0, 2.81, 2.47], "axis_of_b_in_HSE06": "0.00 0.01 1.00", "quadrupole_coupling_eQVzz/h_MHz": {"HSE06": 30.8, "DD-PBE0": 29.9, "r²SCAN": 29.7, "PBEsol": 26.8}, "η_in_HSE06": 0.52}], "agreement_between_methods": {"about": "Each is against HSE06. The overlap is 1 − Σ|s − s′|/Σ(|s| + |s′|) over all atoms, and is 1 where their spins are the same. The counts and the mean are over the shells above that have a principal value of 5 MHz or more in HSE06, and the mean is of the changes' sizes, in the principal value whose axis lies nearest to that of HSE06's largest.", "DD-PBE0": {"overlap_of_the_atoms'_spins": 0.97, "shells_with_the_same_sign_of_a": "3 of 3", "same_strongest_shell": true, "mean_change_in_the_largest_principal_value_percent": 6}, "r²SCAN": {"overlap_of_the_atoms'_spins": 0.95, "shells_with_the_same_sign_of_a": "3 of 3", "same_strongest_shell": true, "mean_change_in_the_largest_principal_value_percent": 14}, "PBEsol": {"overlap_of_the_atoms'_spins": 0.83, "shells_with_the_same_sign_of_a": "3 of 3", "same_strongest_shell": true, "mean_change_in_the_largest_principal_value_percent": 22}}, "host_crystal": {"space_group": "I4_1/amd", "primitive_cell_Å": ["-3.7775 0.0000 0.0000", "0.0000 -3.7775 0.0000", "1.8888 1.8888 4.7904"], "supercell_matrix": [[2, -1, 2], [1, -2, -2], [4, 1, 1]], "nearest_image_Å": 12.8}, "run_times": ["a rough start in PBEsol or PBEsol+U, an HSE06 relaxation, and the couplings in HSE06 and then in the three other methods, in VASP (162 atoms): 11,550 s on 16 vCPUs (Intel Xeon)."]}